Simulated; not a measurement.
{"formula": "MoTe2", "space_group": "P6_3/mmc", "property": "a dopant's or impurity's charge states, levels and formation energy", "of": {"defect": "interstitial Mn"}, "series": ["Guests between the atoms in MoTe2 (P6_3/mmc)", "Mn between the atoms in different crystals"], "results": {"r²SCAN+rVV10": {"method": {"name": "r²SCAN+rVV10 supercell at one k-point, searched from several starting structures in PBEsol, with more supplied afterwards, corrected for its size, and set against HSE06's band edges, with the energies of the states that are stable or nearly so from a larger supercell of 114 atoms at four k-points", "program": "VASP 6.6.1 for the supercells and the alignment of the band edges, and our DFT code for the host's permittivities, gap in HSE06 and competing phases, with our own scripts for the search, the relaxations and the size correction", "known_error": "As it's run here, against 10 measured levels of interstitials (all in Si or Ge), this method was 0.08 eV off on average, or 7% of the gap (18% at worst), where guessing mid-gap is 27% off. Any that it didn't find in the gap (2) count as at its edge. That passed our mark. The tests of the method as it's run here weren't blind: the calculation, and our rules for which values count, were refined after results on those cases had been seen, though nothing was fitted to them. Formation energies were checked only for 8 interstitial 3d metals in Si, and were 0.43 eV (16%) from measured ones on average, and mostly too low.", "formation_energies": "They are VASP's, all lowered by 0.07 eV, which is our DFT code's difference from it on single points at a charge of 0, each with its own elements. That is because VASP's PAW files here are lighter."}, "values": {"host_band_gap_in_HSE06_eV": 1.19, "stable_charges": [1, 0, -1], "further_charges_may_be_stable": true, "transition_levels": [{"charges": "+1/0", "above_valence_band_eV": 0.48, "below_conduction_band_eV": 0.71}, {"charges": "0/-1", "above_valence_band_eV": 1.17, "below_conduction_band_eV": 0.02}], "formation_energy_with_fermi_level_at_valence_band_top_eV": {"+1": 1.31, "0": 1.79, "-1": 2.96}, "formation_energy_with_fermi_level_in_mid_gap_eV": 1.79, "growth_for_these_energies": {"favours_the_defect": "most", "chemical_potentials_from_elements_at_0_K_eV": {"Mn": -0.9}, "in_equilibrium_with": ["solid Mo₃Te₄ from the Materials Project", "solid MnTe from our own calculations"]}, "unpaired_electrons": {"+1": 2, "0": 3, "-1": 4}, "capture_of_a_carrier": {"check_of_the_relaxation_energy": {"method": "r²SCAN+rVV10 in VASP, on its own structures, corrected for each cell's size", "in_the_first_supercell_at_one_k_point_eV": 0.03, "in_114_atoms_with_four_k_points_eV": 0.02}, "charge_before": 1, "captures": "electron", "zero_phonon_line_eV": 0.71, "relaxation_energy_eV": 0.03, "mean_phonon_energy_meV": null, "huang_rhys_factor": null, "classical_barrier_to_nonradiative_capture_eV": null, "emission_peak_if_radiative_eV": 0.67, "emission_width_at_300_K_eV": 0.1}}, "bader_charges": {"method": "Bader's partition of r²SCAN+rVV10's density in our DFT code, on VASP's structures and spins, in units of e. They are usually much smaller than formal charges.", "by_the_cell's_charge": {"+1": {"guest": 0.44, "nearest_neighbours": [{"element": "Mo", "count": 3, "mean_charge": 0.63, "in_the_perfect_crystal": 0.68}, {"element": "Te", "count": 6, "mean_charge": -0.31, "in_the_perfect_crystal": -0.34}]}, "0": {"guest": 0.43, "nearest_neighbours": [{"element": "Mo", "count": 3, "mean_charge": 0.6, "in_the_perfect_crystal": 0.68}, {"element": "Te", "count": 6, "mean_charge": -0.34, "in_the_perfect_crystal": -0.34}]}, "−1": {"guest": 0.43, "nearest_neighbours": [{"element": "Mo", "count": 3, "mean_charge": 0.58, "in_the_perfect_crystal": 0.68}, {"element": "Te", "count": 6, "mean_charge": -0.37, "in_the_perfect_crystal": -0.34}]}}}, "second_code": {"method": "Our DFT code repeated the stable states in r²SCAN+rVV10 as single points on VASP's structures and spins, with its own PAW files and its own energies of the elements. It then searched each for a lower electronic state, with the spin free and the atoms held. The structures, the band edges, any change in a larger supercell and any hydrogen-like estimate are taken from the first calculation, so those aren't checked.", "levels_above_valence_band": {"(+1/0)": {"VASP_eV": 0.48, "dft_eV": 0.49, "difference_as_percent_of_the_gap": 0.9}, "(0/−1)": {"VASP_eV": 1.17, "dft_eV": 1.17, "difference_as_percent_of_the_gap": 0.3}}, "formation_energy_from_the_elements_in_mid_gap": {"VASP_eV": 0.95, "dft_eV": 0.88, "difference_as_percent": -6.8}, "search_by_charge": {"+1": "It found no state more than 0.05 eV lower.", "0": "It found no state more than 0.05 eV lower.", "−1": "It found no state more than 0.05 eV lower."}}}, "HSE06": {"method": {"name": "HSE06 supercell at one k-point, with the atoms relaxed from where r²SCAN+rVV10 left them after a search in PBEsol, and also from where the other hybrid did, and from the structures that were supplied afterwards, and corrected for its size, with r²SCAN+rVV10's changes of energy in a larger supercell of 114 atoms at four k-points", "program": "Our DFT code, after the semilocal runs in VASP 6.6.1, with our own scripts for the search, the relaxations and the size correction", "known_error": "As it's run here, against 9 measured levels of interstitials (all in Si or Ge), this method was 0.13 eV off on average, or 12% of the gap (28% at worst), where guessing mid-gap is 26% off. Any that it didn't find in the gap (2) count as at its edge. That missed our pass mark, since it lacked over a fifth of the levels. It gave no value for 1 more. The tests of the method as it's run here weren't blind: the calculation, and our rules for which values count, were refined after results on those cases had been seen, though nothing was fitted to them."}, "values": {"host_band_gap_eV": 1.21, "stable_charges": [1, 0, -1], "transition_levels": [{"charges": "+1/0", "above_valence_band_eV": 0.46, "below_conduction_band_eV": 0.75}, {"charges": "0/-1", "above_valence_band_eV": 0.95, "below_conduction_band_eV": 0.26}], "capture_of_a_carrier": {"charge_before": 1, "captures": "electron", "zero_phonon_line_eV": 0.75, "relaxation_energy_eV": 0.38, "mean_phonon_energy_meV": null, "huang_rhys_factor": null, "classical_barrier_to_nonradiative_capture_eV": null, "emission_peak_if_radiative_eV": 0.37, "emission_width_at_300_K_eV": null}}}, "DD-RSH-CAM": {"method": {"name": "DD-RSH-CAM supercell at one k-point, with the atoms relaxed from where r²SCAN+rVV10 left them after a search in PBEsol, and also from where the other hybrid did, and from the structures that were supplied afterwards, and corrected for its size, with r²SCAN+rVV10's changes of energy in a larger supercell of 114 atoms at four k-points", "program": "Our DFT code, after the semilocal runs in VASP 6.6.1, with our own scripts for the search, the relaxations and the size correction", "known_error": "As it's run here, against 9 measured levels of interstitials (all in Si or Ge), this method was 0.23 eV off on average, or 20% of the gap (54% at worst), and mostly too high, where guessing mid-gap is 26% off. Any that it didn't find in the gap (2) count as at its edge. That missed our pass mark, since it lacked over a fifth of the levels. It gave no value for 1 more. The tests of the method as it's run here weren't blind: the calculation, and our rules for which values count, were refined after results on those cases had been seen, though nothing was fitted to them."}, "values": {"host_band_gap_eV": 1.14, "stable_charges": null, "transition_levels": [{"charges": "+1/-1", "above_valence_band_eV": null, "below_conduction_band_eV": null}]}}}, "agreement": "The functionals r²SCAN+rVV10 and HSE06 agree that this defect can turn positive (a donor level) or negative (an acceptor level), and that it is stable at a charge of +1, 0 and −1. A level counts here however deep it is, and needn't dope the crystal. Further charges may be stable in r²SCAN+rVV10. The defect has no settled list of charges in DD-RSH-CAM. Of the levels that can be compared, (0/−1) differs most: r²SCAN+rVV10 and HSE06 put it 98% and 79% of the way up their gaps, and differ by 19% of the gap. Levels that aren't settled in DD-RSH-CAM are left out of this comparison, and may differ more. These results aren't independent: they share the structures that were supplied, the hybrids otherwise start from r²SCAN+rVV10's structures and spins, or from each other's, and try no other charge, and r²SCAN+rVV10 takes HSE06's band edges. At a charge of +1 their spins differ, with a net moment of 2 μB in r²SCAN+rVV10, 4 μB in HSE06 and 6 μB in DD-RSH-CAM.", "formation_energy_from_the_elements_in_mid_gap": {"about": "The guest comes from its element at 0 K, and any atom that it replaces returns to its own, so no compound limits their chemical potentials. The Fermi level is in the middle of HSE06's gap, and each method has its own lowest charge there. The elements have r²SCAN's structures and magnetic orders in each method, but for weak moments and moves worth under 0.05 eV, and any change that r²SCAN found in a larger supercell is added in each, unless the notes on HSE06 say otherwise. Unless it's noted otherwise, the r²SCAN and rev-vdW-DF2 values are VASP's, shifted by our DFT code's difference from it on single points in r²SCAN. The HSE06 value comes from the same code and supercells as its levels, with no dispersion forces. The rev-vdW-DF2 value comes from single points in VASP on r²SCAN's structures and spins, at each charge within 0.5 eV of the lowest in r²SCAN. HSE06's and rev-vdW-DF2's formation energies haven't been checked against measurements. HSE06's value rests on elemental Mn, and a hybrid is poorly suited to a magnetic metal.", "r²SCAN+rVV10": {"program": "VASP, shifted towards our DFT code", "charge": 0, "energy_eV": 0.88}, "HSE06": {"program": "our DFT code", "charge": 0, "energy_eV": 0.78, "by_charge_with_fermi_level_at_valence_band_top_eV": {"+1": 0.31, "0": 0.78, "−1": 1.73}}, "rev-vdW-DF2": {"program": "VASP, shifted towards our DFT code", "charge": 0, "energy_eV": 0.8}, "agreement": {"on_the_sign": "they agree", "spread_eV": 0.1, "spread_as_percent_of_the_mean_size": 12}}, "explaining_quantities": {"about": "These are for the first supercell, and the charges that came out stable, except those whose energy is only an estimate. Each functional relaxes from the last one's structure, and stops once it's predicted to gain under 8 meV more (16 in r²SCAN, after its first step), so distances may be a few hundredths of an Å off its own minimum, or still the last one's. One k-point can split bonds that should be equal, by as much as 6% for a soft centre in a narrow gap, and so a splitting of that size doesn't show a real distortion. A guest's move off its site may be false too. Orbitals are Kohn–Sham ones at the supercell's one k-point, which misses the band edges, and count from that functional's own valence-band top with no correction for the cell's charge, so they aren't transition levels. The nearest atoms needn't all be bonded.", "host_band_edges_on_r²SCAN+rVV10's_structure_with_the_mean_potentials_aligned": {"r²SCAN+rVV10": {"valence_band_top_eV": 0.0, "conduction_band_bottom_eV": 0.86}, "HSE06": {"valence_band_top_eV": -0.25, "conduction_band_bottom_eV": 0.94}}, "host_static_permittivity_in_r²SCAN_principal_values": [8.9, 20.4, 20.4], "r²SCAN+rVV10": {"moments_and_shares": "within VASP's atomic spheres", "by_charge": {"+1": {"no_atom_moved_in_this_functional": true, "nearest_atoms_Å": {"Mo": [2.39, 2.39, 2.39], "Te": [2.7, 2.7, 2.7, 2.7, 2.71, 2.7]}, "largest_move_of_a_host_atom_Å": 0.35, "the_cell's_moment_μB": 2, "moment_on_the_guest_μB": 2.66, "highest_filled_orbital": {"eV": -0.17, "percent_on_the_guest": 1}, "lowest_empty_orbital": {"eV": 0.24, "percent_on_the_guest": 11}}, "0": {"nearest_atoms_Å": {"Mo": [2.38, 2.38, 2.38], "Te": [2.7, 2.7, 2.7, 2.7, 2.71, 2.71]}, "largest_move_of_a_host_atom_Å": 0.34, "the_cell's_moment_μB": 3, "moment_on_the_guest_μB": 2.72, "highest_filled_orbital": {"eV": 0.32, "percent_on_the_guest": 12}, "lowest_empty_orbital": {"eV": 0.99, "percent_on_the_guest": 14}}, "-1": {"nearest_atoms_Å": {"Mo": [2.4, 2.4, 2.41], "Te": [2.69, 2.69, 2.7, 2.7, 2.7, 2.7]}, "largest_move_of_a_host_atom_Å": 0.37, "the_cell's_moment_μB": 4, "moment_on_the_guest_μB": 2.79, "highest_filled_orbital": {"eV": 0.9, "percent_on_the_guest": 6}, "lowest_empty_orbital": {"eV": 1.09, "percent_on_the_guest": 2}}}}, "HSE06": {"moments_and_shares": "Hirshfeld's and Voronoi's, in our DFT code", "by_charge": {"+1": {"nearest_atoms_Å": {"Te": [2.75, 2.77, 2.77, 2.81, 2.82, 2.83]}, "largest_move_of_a_host_atom_Å": 0.19, "the_cell's_moment_μB": 4, "moment_on_the_guest_μB": 4.43, "highest_filled_orbital": {"eV": 0.53, "percent_on_the_guest": 3}, "lowest_empty_orbital": {"eV": 1.17, "percent_on_the_guest": 9}}, "0": {"nearest_atoms_Å": {"Mo": [2.38, 2.38, 2.38], "Te": [2.7, 2.7, 2.7, 2.7, 2.71, 2.71]}, "largest_move_of_a_host_atom_Å": 0.34, "the_cell's_moment_μB": 3, "moment_on_the_guest_μB": 3.11, "highest_filled_orbital": {"eV": 0.27, "percent_on_the_guest": 6}, "lowest_empty_orbital": {"eV": 1.3, "percent_on_the_guest": 6}}, "-1": {"nearest_atoms_Å": {"Mo": [2.4, 2.4, 2.41], "Te": [2.69, 2.69, 2.69, 2.69, 2.7, 2.7]}, "largest_move_of_a_host_atom_Å": 0.37, "the_cell's_moment_μB": 4, "moment_on_the_guest_μB": 3.19, "highest_filled_orbital": {"eV": 0.78, "percent_on_the_guest": 5}, "lowest_empty_orbital": {"eV": 1.43, "percent_on_the_guest": 2}}}}, "DD-RSH-CAM": {"moments_and_shares": "Hirshfeld's and Voronoi's, in our DFT code", "by_charge": {"+1": {"is_settled": false, "nearest_atoms_Å": {"Te": [2.78, 2.79, 2.8, 2.82, 2.83, 2.85]}, "largest_move_of_a_host_atom_Å": 0.2, "the_cell's_moment_μB": 6, "moment_on_the_guest_μB": 4.62, "highest_filled_orbital": {"eV": 0.5, "percent_on_the_guest": 3}, "lowest_empty_orbital": {"eV": 1.14, "percent_on_the_guest": 7}}, "-1": {"is_settled": false, "nearest_atoms_Å": {"Mo": [2.43, 2.43, 2.43], "Te": [2.72, 2.72, 2.73, 2.73, 2.73, 2.73]}, "largest_move_of_a_host_atom_Å": 0.39, "the_cell's_moment_μB": 4, "moment_on_the_guest_μB": 3.78, "highest_filled_orbital": {"eV": 0.68, "percent_on_the_guest": 3}, "lowest_empty_orbital": {"eV": 1.34, "percent_on_the_guest": 2}}}}}, "structure": {"host": {"relaxed_in": "r²SCAN+rVV10", "relaxed_by": "our DFT code", "cell": {"a": 3.542, "c": 14.181}, "sites": [["Mo", "2c", "1/3", "2/3", 0.25], ["Te", "4f", "1/3", "2/3", 0.6235]], "starting_structure": "a measured one from the Crystallography Open Database"}, "defect_in_r²SCAN+rVV10": {"supercell_vectors_Å": [[10.627, 0.0, 0.0], [5.313, 9.203, 0.0], [0.0, 0.0, 14.181]], "the_16_nearest_atoms_from_the_guest_by_charge_Å": {"+1": [["Mo", 0.0, 2.39, 0.0], ["Mo", -2.07, -1.2, 0.0], ["Mo", 2.07, -1.2, 0.0], ["Te", 1.77, 1.02, 1.76], ["Te", 1.77, 1.02, -1.76], ["Te", -1.78, 1.04, 1.75], ["Te", 0.01, -2.06, 1.75], ["Te", -1.78, 1.04, -1.75], ["Te", 0.0, -2.06, -1.75], ["Mo", 3.55, 2.05, 0.0], ["Mo", -3.57, 2.08, 0.0], ["Mo", 0.01, -4.14, 0.0], ["Te", -3.61, -2.09, 1.92], ["Te", -3.61, -2.09, -1.92], ["Te", 3.62, -2.1, 1.91], ["Te", 3.62, -2.1, -1.91]], "0": [["Mo", 0.0, 2.38, 0.0], ["Mo", -2.06, -1.19, 0.0], ["Mo", 2.06, -1.19, 0.0], ["Te", 0.01, -2.06, 1.75], ["Te", 0.01, -2.06, -1.75], ["Te", -1.78, 1.04, 1.75], ["Te", -1.78, 1.04, -1.75], ["Te", 1.78, 1.03, -1.75], ["Te", 1.78, 1.03, 1.75], ["Mo", 3.57, 2.06, 0.0], ["Mo", -3.56, 2.08, 0.0], ["Mo", 0.02, -4.13, 0.0], ["Te", -3.61, -2.08, 1.92], ["Te", -3.61, -2.08, -1.92], ["Te", 3.64, -2.08, 1.91], ["Te", 3.64, -2.08, -1.9]], "-1": [["Mo", 2.07, -1.21, 0.0], ["Mo", -0.01, 2.4, 0.0], ["Mo", -2.09, -1.2, 0.0], ["Te", 0.0, -2.06, -1.74], ["Te", 1.78, 1.03, -1.74], ["Te", 0.0, -2.06, 1.74], ["Te", -1.78, 1.04, -1.74], ["Te", 1.78, 1.03, 1.74], ["Te", -1.78, 1.03, 1.74], ["Mo", 3.57, 2.07, 0.01], ["Mo", -3.56, 2.1, 0.01], ["Mo", 0.03, -4.13, 0.0], ["Te", 3.63, -2.07, -1.92], ["Te", 3.63, -2.07, 1.93], ["Te", 0.02, 4.18, -1.92], ["Te", -3.63, -2.09, -1.91]]}}}, "notes": {"on all the methods": ["Charges from +3 to −3 were calculated, in a supercell of 54 atoms whose images lie 10.6 Å apart. There, at one mean-value k-point, away from Γ, VASP relaxed 111 defect structures with PBEsol, and then, with r²SCAN+rVV10, the best at each charge that the defect held. A relaxation stops, often at its first step in the second functional, once it is predicted to gain under 4 meV more in the first or 8 meV in the second (16 after its first step), and that gain is counted. One that runs out of steps may have up to 50 meV left. The size correction (after Kumagai and Oba) uses a static permittivity of 9 to 20 by axis. That correction takes the crystal as uniform, and served for the search's comparisons of sites, structures and spins in PBEsol and r²SCAN+rVV10, and for relaxation energies. For the formation energies and levels it was then replaced, in each functional and supercell, by a like correction for a Gaussian charge in a stack of dielectric slabs, one for each layer, with 0.5 Å of vacuum between them and the same overall permittivities. That includes a dipole across the nearest gap between layers, whose size was matched to the far atoms' potentials. None of the tests against measurements used the slabs. Of the structures in PBEsol, 64 began from random places, at charges of +1, 0 and −1, and four of these came to no usable end. An earlier best structure at each such charge was also relaxed further in PBEsol, towards a tolerance of 0.2 meV. Where PBEsol left other forms near the best there, the lowest few were relaxed in r²SCAN+rVV10 too. Last, six in PBEsol began from the best structure of a nearby charge. That stage found no clearly lower state that is counted. After all that, one more structure was supplied, since other runs of ours suggested a lower state or a further stable charge. At +1 there was one that we had reached by relaxations, at this charge or others, in a further search of spins on some of the structures that this study had found in PBEsol. That one was relaxed in r²SCAN+rVV10 in the first supercell and, if it was sound there, in the larger one, which decides. That lowered r²SCAN+rVV10's own state by 0.38 eV at +1. Each form that we had reached so was also tried in PBEsol at any nearby charge where it seemed promising, and only the best were supplied.", "But for what was supplied, only its likeliest places and some random ones were calculated, so a lower one may have been missed.", "A guest that takes a host atom's site, and leaves that atom between the others, can count as this defect too, but the search often misses such forms. The values aren't compared with those of the two as separate defects, which may cost less.", "Only the nearest neighbours are listed, so longer bonds may be left out.", "Every value leaves out spin–orbit coupling, which in r²SCAN+rVV10 hardly changes the host's gap.", "The host was relaxed with its symmetry kept. On a coarser k-mesh that both codes took, VASP's gap with the supercell's PAW files differs from our DFT code's in HSE06 by −0.004 eV (−0.3%), and in DD-RSH-CAM by +0.008 eV (+0.7%).", "DD-RSH-CAM's share of exact exchange comes from the electronic permittivity in r²SCAN, and wasn't made self-consistent. Fitted to the screening in the random-phase approximation on r²SCAN's bands, its inverse range is 1.32 Å⁻¹.", "The search can still miss a lower structure. In 91 settled defects of a random sample, twelve further random starting structures at each charge that they held lowered the least energy at some Fermi level by over 0.1 eV in 11, in r²SCAN's first supercell. The median of those falls was 0.4 eV (17% of the gap), and the largest 1.9 eV. Counting unstable charges too, 27 of 424 states fell by over 0.1 eV. This record's search had one more round than was tested there, and how often that still misses a structure wasn't measured.", "To scale any error here, 0.1 eV is 8.4% of this crystal's gap in HSE06. The tests and other runs of ours that the methods' notes cite mostly used earlier builds of the programs."], "on r²SCAN+rVV10": ["Aligned by the mean electrostatic potential, HSE06's valence-band top lies 0.25 eV below r²SCAN+rVV10's, and its conduction-band bottom 0.08 eV above r²SCAN+rVV10's, whose gap is 0.86 eV with the supercell's settings. Unless it is said below, a deep level stays put while those edges move, so its depth changes by that edge's shift.", "With r²SCAN+rVV10, VASP also relaxed the states that are stable or nearly so in a larger supercell, of 114 atoms whose images lie 15.4 Å apart, and corrected them likewise. That changed their energies by −0.24 eV at +1, −0.25 eV at 0 and −0.25 eV at −1. In that cell they and the perfect crystal were last relaxed with four k-points in place of one, which by itself changed their energies by up to 0.01 eV. The results include those changes, while the structures and the relaxation that follows a capture are the first cell's. Any other charge takes the change of the nearest one that was repeated. Counting from the valence-band top, the first cell alone gave (+1/0) at 0.49 eV; (0/−1) at 1.17 eV. A still larger cell might move the formation energy by up to as much again, either way.", "At a charge of +1, with two unpaired electrons and 71% of the atoms' spin on one Mn, it has 3 Mo at 2.39 Å and 6 Te at 2.70 Å. At a charge of 0, with three unpaired electrons and 77% of the atoms' spin on one Mn, it has 3 Mo at 2.38 Å and 6 Te at 2.70 Å. At a charge of −1, with four unpaired electrons and 60% of the atoms' spin on one Mn, it has 3 Mo at 2.40 Å and 6 Te at 2.70 Å.", "From its element at 0 K, whatever else that would form, it costs 0.90 eV less.", "At a charge of +1 the defect can capture an electron from the conduction-band bottom, which frees 0.71 eV. The atoms then move, by 0.9 amu^½ Å in mass-weighted distance, and give 0.03 eV to phonons, so the emission peaks at 0.67 eV. They relax too little within the cell for the phonons' energy to be told from noise, but by a classical estimate the band is 0.10 eV wide at half its height at 300 K. As it came, that energy is 22 meV, for a Huang–Rhys factor of 1.5, which is only for information. The two states' parabolas cross 3.3 eV up, which is the classical barrier to capture without light. Any error in HSE06's gap passes into these energies. This isn't the light of a transition within Mn's own d or f shells, which wasn't calculated. With so little relaxation the barrier can't be told from noise either. In our tests of an earlier version of this method in GaN, emission peaks were 0.15 to 0.9 eV too low, or 4 to 26% of its gap.", "Each layer's mean position in its plane was held, since in a supercell one defect can make whole layers slide, as it couldn't in a large crystal. Where Mn has a partly filled d or f shell, its levels are less sure, since r²SCAN misplaces such a shell. At a charge of +3 a state with two unpaired electrons lay lowest in PBEsol, but had some of its charge in a band. So the one that was kept, with no unpaired electrons, may be an excited state, and that charge more stable than it seems.", "With the Fermi level at the valence-band top, the formation energy is 7.08 eV at a charge of −3. By these runs that charge is never stable, and in a larger cell the defect may not keep it.", "No formation energy is given at a charge of +3, where the spin that lay lowest in PBEsol had some of its charge in a band, so that the one that was kept may be an excited state.", "The level (0/−1) lies inside r²SCAN's own conduction band, and would leave the gap if it moved with that edge to HSE06's. The level (0/−1) lies so near the conduction-band bottom that the charge −1 may not be stable.", "The chemical potentials rest on energies at 0 K in r²SCAN+rVV10, by our DFT code, of the elements, the host and any competing phases, each relaxed within its symmetry and searched for lower magnetic states in small cells. Those phases were picked from lists of known and predicted crystals by earlier calculations and learned potentials' estimates, so one may have been missed. Unmeasured cells that seem to be only the host with a little of the guest weren't counted."], "on HSE06": ["Our DFT code then relaxed the perfect cell and eight of the defect's structures in HSE06, on the same lattice but without dispersion forces. The perfect cell's atoms moved by up to 0.02 Å, which gained 0.14 eV, and the defect's structures were given the same moves beforehand. The valence-band top and the gap of 1.21 eV are HSE06's by our DFT code for the crystal's own cell, whose atoms were relaxed likewise, but on a k-mesh and with its symmetry kept. That widened the gap by 0.02 eV.", "At each structure's end our DFT code searched for a lower electronic state, with the net spin free. The atoms were held in that search, so it can miss a state that is lower only once they have moved. At a charge of +3 it found a state 1.29 eV lower, with a net moment of 2.0 μB, which isn't counted, since a carrier is in a band or a wide orbital there, which gains too much by exchange with itself in so small a cell.", "At a charge of +1 the defect was also relaxed from the structure and spin that it has in DD-RSH-CAM, which gave no clearly lower state that it holds tightly. Last, this hybrid relaxed the defect straight from each supplied structure. At +1 that gave no clearly lower state that is counted.", "With r²SCAN+rVV10, VASP also relaxed the states that are stable or nearly so in a larger supercell, of 114 atoms whose images lie 15.4 Å apart, and corrected them likewise. That changed their energies by −0.24 eV at +1, −0.25 eV at 0 and −0.25 eV at −1. In that cell they and the perfect crystal were last relaxed with four k-points in place of one, which by itself changed their energies by up to 0.01 eV. HSE06 wasn't run in that cell, and its energies at those charges are given the same changes. Any other charge takes the change of the nearest one that was repeated. But the hybrid's state takes −0.05 eV at +1 instead, which is r²SCAN+rVV10's change for another of its structures or spins.", "As the Fermi level rises through the gap, the defect's charge goes from +1 to 0, then −1. (+1/0) lies 0.46 eV above the valence-band top and 0.75 eV below the conduction-band bottom. (0/−1) lies 0.95 eV above the valence-band top and 0.26 eV below the conduction-band bottom.", "Counting from the valence-band top, the study from r²SCAN+rVV10's energies, in HSE06's gap of 1.19 eV on r²SCAN's structure, has (+1/0) at 0.48 eV; (0/−1) at 1.17 eV.", "At a charge of +1, with four unpaired electrons and 59% of the atoms' spin on one Mn, it has 6 Te at 2.75 to 2.83 Å. At a charge of 0, with three unpaired electrons and 68% of the atoms' spin on one Mn, it has 3 Mo at 2.38 Å and 6 Te at 2.70 Å. At a charge of −1, with four unpaired electrons and 54% of the atoms' spin on one Mn, it has 3 Mo at 2.41 Å and 6 Te at 2.69 Å.", "In HSE06 some of the charge is in a band at a charge of −3, so that state is left out.", "The defect's own relaxation in HSE06 gained 0.03 eV at +3, 0.14 eV at +1, 0.02 eV at 0 and 0.03 eV at −1.", "At a charge of +1 the defect can capture an electron from the conduction-band bottom, which frees 0.75 eV. The atoms then rearrange, by 26.7 amu^½ Å in mass-weighted distance, and give 0.38 eV to phonons, so the emission peaks at 0.37 eV. An atom moves by 1.5 Å or more, even to the nearest copy of the final structure. Any error in HSE06's gap passes into these energies. So this capture's relaxation probably includes a step from one well to another, which one pair of parabolas doesn't describe, and no phonon energy, Huang–Rhys factor, barrier or width is given. With the atoms held, the captured electron's level lies near its band as the supercell's own run has that, which needn't be at the edge from which these energies count. So it may be mixed with that band's states, which would weaken the forces, and the phonons' energy, the Huang–Rhys factor and any emission's width aren't settled. This isn't the light of a transition within Mn's own d or f shells, which wasn't calculated. This hybrid's light, as it's calculated here, wasn't checked against measurement. This capture's relaxation rests on one k-point in the first supercell, and has no usable check on more. ", "Each layer's mean position in its plane was held, since in a supercell one defect can make whole layers slide, as it couldn't in a large crystal. Where Mn has a partly filled d or f shell, its levels are less sure, since its starting structures and spins come mostly from semilocal functionals, and a hybrid too can misplace such a shell."], "on DD-RSH-CAM": ["Our DFT code then relaxed the perfect cell and eight of the defect's structures in DD-RSH-CAM, on the same lattice but without dispersion forces. The perfect cell's atoms moved by up to 0.02 Å, which gained 0.09 eV, and the defect's structures were given the same moves beforehand. The valence-band top and the gap of 1.14 eV are DD-RSH-CAM's by our DFT code for the crystal's own cell, whose atoms were relaxed likewise, but on a k-mesh and with its symmetry kept. That widened the gap by 0.01 eV. DD-RSH-CAM's share of exact exchange falls from 100% at short range to 6% at long range, which is the inverse of the crystal's electronic permittivity, and is half way between at 0.4 Å. Where a band edge is made of d levels whose shell isn't full, DD-RSH-CAM's gap can be far too wide: by 1 to 3 eV in the monoxides from MnO to NiO (Liu et al., 2020, J. Phys.: Condens. Matter 32, 015502). In our tests it is 0.7 eV too wide in TiO₂, whose shell is empty, and in LiCoO₂, whose cobalt has no moment, it is 6.5 eV where HSE06 gives 4.2.", "At each structure's end our DFT code searched for a lower electronic state, with the net spin free. The atoms were held in that search, so it can miss a state that is lower only once they have moved. At a charge of +1 the state that counts is that search's, with six unpaired electrons, and lies 0.04 eV below the state with four unpaired electrons from which the search began, which is part of its gain on relaxing.", "At a charge of +1 the defect was also relaxed from the structure and spin that it has in HSE06, which gave no clearly lower state that it holds tightly. Last, this hybrid relaxed the defect straight from each supplied structure. At +1 that gave no clearly lower state that is counted.", "With r²SCAN+rVV10, VASP also relaxed the states that are stable or nearly so in a larger supercell, of 114 atoms whose images lie 15.4 Å apart, and corrected them likewise. That changed their energies by −0.24 eV at +1, −0.25 eV at 0 and −0.25 eV at −1. In that cell they and the perfect crystal were last relaxed with four k-points in place of one, which by itself changed their energies by up to 0.01 eV. DD-RSH-CAM wasn't run in that cell, and its energies at those charges are given the same changes. Any other charge takes the change of the nearest one that was repeated. But the hybrid's state takes −0.05 eV at +1 instead, which is r²SCAN+rVV10's change for another of its structures or spins.", "As the Fermi level rises through the gap, the defect's charge seems to go from +1 to −1. (+1/−1) isn't settled: at a charge of 0, a further electron may well be held like the one before it, but this method can't show by how much. Whatever that state's energy, the charges +1 and −1 cross 1.10 eV above the valence-band top and 0.04 eV below the conduction-band bottom, so the donor level is at least that deep. The charge of −1 may not be stable at all, since the state at a charge of 0 may lie lower.", "Counting from the valence-band top, the study from r²SCAN+rVV10's energies, in HSE06's gap of 1.2 eV, has (+1/0) at 0.48 eV; (0/−1) at 1.17 eV. That puts (+1/0) 0.71 eV and (0/−1) 0.02 eV below HSE06's conduction-band bottom.", "At a charge of +1, with six unpaired electrons and 56% of the atoms' spin on one Mn, it has 6 Te at 2.78 to 2.85 Å. At a charge of −1, with four unpaired electrons and 50% of the atoms' spin on one Mn, it has 3 Mo at 2.43 Å and 6 Te at 2.73 Å.", "In DD-RSH-CAM some of the charge is in a band at a charge of +3 and −3, so those are left out.", "The defect's own relaxation in DD-RSH-CAM gained 0.21 eV at +1, 0.10 eV at 0 and 0.11 eV at −1.", "Each layer's mean position in its plane was held, since in a supercell one defect can make whole layers slide, as it couldn't in a large crystal. Where Mn has a partly filled d or f shell, its levels are less sure, since its starting structures and spins come mostly from semilocal functionals, and a hybrid too can misplace such a shell. ", "These further numbers aren't settled. By DD-RSH-CAM's own states, at +3, +1, 0, −1 and −3, (+1/0) lies 0.19 eV inside the conduction band."]}, "run_times": ["HSE06 single point, with a search for lower states, in our DFT code, 2 runs (54 to 55 atoms): 1,802 to 1,805 s each on 8 vCPUs (AMD EPYC, Intel Xeon).", "HSE06 relaxation, with a search for lower states, in our DFT code, 8 runs (54 to 55 atoms): 627 to 5,731 s each on 8 vCPUs (AMD EPYC, Intel Xeon).", "HSE06 band edges of the host in our DFT code, 2 runs (6 atoms): 15 to 16 s each on 16 vCPUs (AMD EPYC, Intel Xeon).", "HSE06 relaxation of the host's own cell in our DFT code (6 atoms): 12 s on 8 vCPUs (AMD EPYC).", "DD-RSH-CAM single point, with a search for lower states, in our DFT code (54 atoms): 2,193 s on 8 vCPUs (Intel Xeon).", "DD-RSH-CAM relaxation, with a search for lower states, in our DFT code, 8 runs (54 to 55 atoms): 1,197 to 8,299 s each on 8 vCPUs (AMD EPYC, Intel Xeon).", "DD-RSH-CAM band edges of the host in our DFT code, 2 runs (6 atoms): 11 to 21 s each on 16 vCPUs (AMD EPYC).", "DD-RSH-CAM relaxation of the host's own cell in our DFT code (6 atoms): 12 s on 8 vCPUs (AMD EPYC).", "HSE06 relaxation, with a search for lower states, in our DFT code (55 atoms): 25 s on one H100.", "DD-RSH-CAM relaxation, with a search for lower states, in our DFT code (55 atoms): 64 s on one H100.", "HSE06 single point of a reference in our DFT code (29 atoms): 716 s on 8 vCPUs (AMD EPYC).", "r²SCAN+rVV10 single point, with a search for lower states, in our DFT code, 4 runs (54 to 55 atoms): 194 to 492 s each on 8 vCPUs (Intel Xeon).", "r²SCAN+rVV10 single point of a reference in our DFT code (29 atoms): 79 s on 8 vCPUs (AMD EPYC)."]}